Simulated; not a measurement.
{"formula": "Ba2MgWO6", "space_group": "Fm-3m", "property": "relaxed structure and ground state", "method": {"name": "SCAN", "program": "VASP 6.6.1", "in_general": "The crystal is relaxed with density functional theory in VASP, a plane-wave PAW code, using SCAN, a meta-GGA functional, with spin. DFT starts from a learned potential's guess (PET-MAD or PET-OMat) where that lies near the starting structure, and from the starting structure too where the guess goes far. A few collinear magnetic orders are tried wherever a moment survives, and the relaxation keeps the starting symmetry unless such an order lowers it. All this is at 0 K, for perfectly ordered crystals, without zero-point energy, spin–orbit coupling, a Hubbard U or long-range dispersion forces. VASP gives the energies, forces and stresses, and our own optimiser moves the atoms and the cell, with the stress corrected for the finite cutoff."}, "structure": {"cell": {"a": 8.091}, "sites": [["Ba", "8c", 0.25, 0.25, 0.25], ["Mg", "4a", 0, 0, 0], ["W", "4b", 0.5, 0.5, 0.5], ["O", "24e", 0.2618, 0, 0]], "relaxed_in": "SCAN", "starting_structure": "a measured one from the Crystallography Open Database", "before_relaxation": {"space_group": "Fm-3m", "cell": {"a": 8.108}, "sites": [["Ba", "8c", 0.25, 0.25, 0.25], ["Mg", "4a", 0, 0, 0], ["W", "4b", 0.5, 0.5, 0.5], ["O", "24e", 0.262, 0, 0]]}}, "values": {"volume_Å3_per_atom": 13.24, "density_g_per_cm3": 7.26, "formation_energy_eV_per_atom": -3.019, "band_gap_eV": 3.32, "least_direct_gap_eV": 3.37, "magnetic_order": "none"}, "measured": ["Measured at an unlisted temperature: a = 8.108 Å (Day et al., Journal of Solid State Chemistry, 2011; COD 1563080). The relaxed volume is 0.6% smaller. In the measured cell, the relaxed fractional coordinates put every atom within 0.01 Å of its measured place."], "notes_on_the_results": {"notes": ["Relaxed Ba₂MgWO₆: space group Fm-3m, 10 atoms in the primitive cell, 13.24 Å³ per atom, 7.26 g/cm³", "Neighbours: Ba has 12 O at 2.86 Å [BaO₁₂ cuboctahedron]. Mg has 6 O at 2.12 Å [MgO₆ octahedron]. W has 6 O at 1.93 Å [WO₆ octahedron]. O has 1 W at 1.93 Å, 1 Mg at 2.12 Å and 4 Ba at 2.86 Å. The shortest Ba–Mg distance is 3.50 Å and Ba–W 3.50 Å.", "Formation energy: −3.019 eV per atom, from bcc Ba (space group Im-3m), hcp Mg (space group P6_3/mmc), bcc W (space group Im-3m) and O₂ molecules.", "Magnetism: no moments survive from a start with parallel spins.", "Band gap (SCAN): 3.32 eV, indirect, from Γ to X. The least direct gap is 3.37 eV, at X."]}, "run_times": {"this_calculation": ["VASP, SCAN single point, 2 runs (10 atoms): 90 s (6×6×6 k-mesh) and 3.6 min (4×4×4 k-mesh, spin-polarised, light settings) on 4 vCPUs (Intel Xeon).", "The learned potential PET-OMat, finite-difference Hessian to precondition DFT's relaxation (10 atoms): 8 s on 4 vCPUs (AMD EPYC).", "VASP, SCAN relaxation (10 atoms, 4×4×4 k-mesh, 3 steps): 3.2 min on 4 vCPUs (Intel Xeon).", "VASP, SCAN single point with band energies (10 atoms, 4×4×4 k-mesh, bands at 50 k-points): 4.2 min on 4 vCPUs (Intel Xeon).", "Together these used 51 vCPU-minutes."]}}